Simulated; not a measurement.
{"series": "Permittivity and gap: anatase TiO₂ with 1 M for Ti and 1 Cl for O in 16 formula units, in the lowest arrangement found, stress-free", "what_changes": "M", "about": "These values are gathered from the members' own records, and the series may have further members that aren't given here. A pair of members is compared in the methods that have both. The methods disagree on it if two put it in opposite orders, each by more than any stated margin, and it's otherwise too close to tell if one is within that margin. Signs are counted likewise. A percentage is null where the mean size is within the margin. Agreement between methods doesn't show that they're right.", "quantities": [{"quantity": "1000 over the mean static permittivity"}, {"quantity": "the permittivity between fields of ±1 MV/cm along the most polarisable axis", "methods_and_checks": ["DFT in VASP at 0 K, in small ordered cells, from structures that the learned potential PET-MAD proposed. Each functional has its own relaxations. Of the checks against measurements that bear on such cells, r²SCAN+rVV10 passed none and missed 1, as the members' records say. A doped cell is one arrangement in one shape of cell, either of which can decide the sign of a change."], "agreement": {"margin": 2.1, "all methods": {"on_each_pair's_order": {"agree": 8, "disagree": 5, "too_close_to_tell": 2}}}}, {"quantity": "the gap, in eV", "methods_and_checks": ["DFT in VASP at 0 K, in small ordered cells, from structures that the learned potential PET-MAD proposed. Each functional has its own relaxations, but for the hybrids and any G₀W₀, which are on the r²SCAN+rVV10 structures. Of the checks against measurements that bear on such cells, HSE06 passed 1 and missed none, as the members' records say. A doped cell is one arrangement in one shape of cell, either of which can decide the sign of a change."], "agreement": {"margin": 0.02, "all methods": {"on_each_pair's_order": {"agree": 5, "disagree": 2, "too_close_to_tell": 8}}}}]}